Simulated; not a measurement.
{"formula": "Tm2Co3Ga9", "space_group": "Cmcm", "property": "Bader charges", "method": {"name": "r²SCAN, with Bader's analysis of the density", "program": "our DFT code", "known_error": "In our tests on ten compounds of lanthanides with 4f in the core, our DFT code's charge on the lanthanide was 0.03 to 0.08 e higher than VASP's, and no other element's differed by more."}, "notes": ["Sites are numbered by element in the order of the structure's list, and are given only where an element's atoms differ by 0.05 e or more.", "A Bader charge is not an oxidation state: in a salt it's usually smaller, and in an alloy it also counts how the atoms share the space.", "Our own script averages the atoms' charges, and gives any maximum of the density on a bond between two like atoms of a non-metal or metalloid to those atoms.", "Electrons between the atoms, as in an electride, count as an atom's unless the density has a maximum there.", "The remaining notes are on the crystal's structure and ground state.", "Tm is calculated as trivalent, with its 4f electrons held in the core, so their moment and levels are left out. Its PAW file is pslibrary's, regenerated with an added f projector that was set by agreement with VASP."], "values": {"mean_charges_e": {"Tm": 1.52, "Co": -0.57, "Ga": -0.15}, "charges_of_unlike_sites_e": {"Ga1": -0.2, "Ga2": -0.06, "Ga3": -0.17, "Ga4": -0.17}, "mean_basin_volumes_Å3": {"Tm": 14.9, "Co": 14.1, "Ga": 15.5}}, "structure": {"cell": {"a": 12.538, "b": 7.26, "c": 9.29}, "sites": [["Tm", "8g", 0.1649, 0.1672, 0.25], ["Co", "4a", 0, 0, 0], ["Co", "8e", 0.3288, 0, 0], ["Ga", "4c", 0, 0.879, 0.25], ["Ga", "8f", 0, 0.3345, 0.0605], ["Ga", "8g", 0.1071, 0.5577, 0.25], ["Ga", "16h", 0.1666, 0.1673, 0.5711]], "relaxed_in": "r²SCAN", "starting_structure": "a calculated one from the Materials Project"}, "ground_state": {"method": "r²SCAN", "program": "our DFT code", "energy_above_hull_meV_per_atom": 0, "magnetic_order_without_4f_moments": "none"}, "run_times": {"this_property": ["Our DFT code, r²SCAN single point with Bader charges (28 atoms, 240 k-points): 79 s on 16 vCPUs (Intel Xeon)."]}}